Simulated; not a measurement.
{"formula": "CaMnSiO4", "space_group": "Pnma", "property": "lattice thermal conductivity", "of": {"temperature_K": 300}, "method": {"name": "the phonons' Boltzmann equation with three-phonon, four-phonon and isotope scattering but none by spins, and wave-like tunnelling between branches, on forces from r²SCAN+U", "program": "The DFT code, phono3py 4.13 and FourPhonon 1.3, with our own scripts for the force constants", "known_error": "In our test of r²SCAN near 300 K on 44 crystals that are bonded in three dimensions, it lay typically 13% above single crystals' measured values and 50% above polycrystals', and one in ten was off by a factor of 2. None of those was a metal or a magnet, or held hydrogen."}, "notes": ["The crystal is taken as perfectly ordered, and any mixing of its elements on one kind of site, as in a solid solution, would usually lower the conductivity, and greatly if their masses differ widely.", "The conductivity is a mean over directions, for the perfect lattice as it is at 0 K, whether or not that survives to this temperature.", "The force constants were fitted to the forces in 50 randomly displaced supercells, with Born charges found by perturbation theory with PBEsol+U, on the crystal as relaxed in that, with a U of 3.9 eV on Mn.", "The forces are those of the antiferromagnetic state that was calculated, at 0 K. Heat that the spins carry is left out, and so is their scattering of phonons. That scattering would lower the lattice's part, above all where the spins are disordered. In our test at 300 K, MnF₂, MnO and MnTe, and NiO and Fe₂O₃ with a U, came out at 0.7 to 1.4 times their measured conductivities, but Cr₂O₃ at 3.4 times.", "The strongest bonds set the cubic forces' share, which says little of a loosely held atom.", "The carriers' medians are weighted by the heat that each mode carries, and that of the free path needn't be the product of the other two. These medians follow whichever modes still carry the heat, so more scattering can raise them.", "Branches are counted from the lowest at each wavevector.", "The phonons' mesh has 189 wavevectors, and a listed mode's share of the heat is that of all its equivalent wavevectors together. The modes nearest Γ also stand for the longer waves that the mesh misses, so their shares, and those of the lowest frequencies, depend on the mesh.", "Tunnelling between branches is in the conductivity, and is left out of the shares of the heat and of the medians.", "An element's sites are numbered in the order in which the structure lists them.", "The heat capacity and the diffusivity too are the vibrations' alone.", "Wavevectors q are in the reciprocal axes of the conventional cell.", "The remaining notes are on the crystal's structure and ground state.", "In our tests on oxides of divalent Mn or Ni, the gap in r²SCAN with a U was mostly too narrow, by up to 1.8 eV.", "r²SCAN+U can choose the wrong magnetic order, or give one to a crystal that really has none."], "caution": "The crystal's structure or ground state is in some doubt; see the notes after the results.", "values": {"conductivity_W_per_m_K": 4.8, "conductivity_by_axis_W_per_m_K": {"a": 3.6, "b": 5.3, "c": 5.3}, "isotopically_pure_conductivity_W_per_m_K": 4.8, "conductivity_in_100_nm_grains_W_per_m_K": 3.3, "conductivity_by_axis_within_one_100_nm_grain_W_per_m_K": {"a": 2.4, "b": 3.7, "c": 3.9}, "frequency_below_which_heat_is_carried_in_100_nm_grains_cm-1": {"50%": 83, "90%": 248}, "percent_of_heat_by_the_lowest_three_branches_in_100_nm_grains": 56, "lattice_thermal_diffusivity_mm2_per_s": 2.0, "isochoric_heat_capacity_MJ_per_m3_K": 2.35, "heat_carriers": {"median_free_path_nm": 34, "median_speed_km_per_s": 3.4, "median_lifetime_ps": 8.8, "percent_of_heat_capacity_that_carries_half_the_heat": 0.62}, "frequency_below_which_heat_is_carried_cm-1": {"50%": 62, "90%": 199}, "percent_of_heat_by_frequency_cm-1": {"0 to 50": 30, "50 to 100": 45, "100 to 150": 10, "150 to 200": 5, "200 to 250": 3, "250 to 300": 2, "300 to 350": 1, "over 350": 4}, "percent_of_heat_by_branch": {"1": 24, "2": 26, "3": 18, "4": 5, "5": 3, "6": 2, "7 to 84": 22}, "modes_that_carry_the_most_heat": [{"branch": 2, "at": "q = (0, 1/7, 1/9)", "equivalent_wavevectors": 4, "frequency_cm-1": 40, "speed_km_per_s": 3.7, "lifetime_ps": 46, "percent_of_heat": 5.0}, {"branch": 3, "at": "q = (0, 0, 1/9)", "equivalent_wavevectors": 2, "frequency_cm-1": 58, "speed_km_per_s": 7.5, "lifetime_ps": 19, "percent_of_heat": 4.8}, {"branch": 3, "at": "q = (0, 1/7, 0)", "equivalent_wavevectors": 2, "frequency_cm-1": 51, "speed_km_per_s": 6.8, "lifetime_ps": 24, "percent_of_heat": 4.7}, {"branch": 1, "at": "q = (0, 1/7, 0)", "equivalent_wavevectors": 2, "frequency_cm-1": 27, "speed_km_per_s": 3.6, "lifetime_ps": 73, "percent_of_heat": 4.2}, {"branch": 2, "at": "q = (1/3, 0, 1/9)", "equivalent_wavevectors": 4, "frequency_cm-1": 46, "speed_km_per_s": 3.5, "lifetime_ps": 33, "percent_of_heat": 4.1}, {"branch": 2, "at": "q = (1/3, 1/7, 1/9)", "equivalent_wavevectors": 8, "frequency_cm-1": 55, "speed_km_per_s": 3.5, "lifetime_ps": 17, "percent_of_heat": 3.4}, {"branch": 3, "at": "q = (1/3, 0, 0)", "equivalent_wavevectors": 2, "frequency_cm-1": 61, "speed_km_per_s": 5.4, "lifetime_ps": 16, "percent_of_heat": 3.1}, {"branch": 1, "at": "q = (1/3, 1/7, 0)", "equivalent_wavevectors": 4, "frequency_cm-1": 40, "speed_km_per_s": 3.2, "lifetime_ps": 25, "percent_of_heat": 2.5}], "heat_capacity_weighted_anharmonic_linewidth_percent_of_frequency": 2.4, "cubic_forces_at_classical_thermal_displacements_percent_of_harmonic": 14, "four_phonon_percent_of_heat_carrying_phonons_scattering": 6, "tunnelling_percent_of_conductivity": 9}, "structure": {"cell": {"a": 11.163, "b": 6.514, "c": 4.927}, "sites": [["Ca", "4c", 0.2222, 0.25, 0.4815], ["Mn", "4a", 0, 0, 0], ["Si", "4c", 0.4125, 0.25, 0.9173], ["O", "4c", 0.0466, 0.25, 0.7274], ["O", "4c", 0.4159, 0.25, 0.2467], ["O", "8d", 0.1538, 0.5492, 0.2836]], "relaxed_in": "r²SCAN+U (U = 1.7 eV on Mn)", "starting_structure": "a calculated one from the Materials Project"}, "ground_state": {"method": "r²SCAN+U", "program": "dft", "energy_above_hull_meV_per_atom": 0, "magnetic_order": "antiferromagnetic"}, "notes_on_the_results": {"notes": ["The conductivity would be 6% higher without four-phonon scattering, and unchanged in the relaxation-time approximation.", "Our own correction for the longest sound waves, which phono3py's mesh samples poorly, gives 17% of the conductivity.", "The grains' walls are taken to scatter every phonon. The conductivity in grains includes 0.41 W/(m K) of tunnelling, which was calculated again with the walls' scattering added to the modes' widths. The values by axis within one grain include tunnelling.", "Tunnelling isn't calculated again for the mean values without four-phonon scattering and with one isotope of each element, but is held at 0.41 W/(m K).", "By the fitted force constants, the lowest optical mode at Γ is 73 cm⁻¹, moving the atoms mostly along b, with 62% of its kinetic energy on Mn and 23% on O; and the lowest mode of the waves that double the cell, at q = (1/2, 0, 0), is 50 cm⁻¹, moving the atoms mostly along b, with 37% of its kinetic energy on Mn, 32% on O (15% on O3), 17% on Ca and 14% on Si. A mode can be low because its atoms are heavy, so these shares needn't show which atom is held most loosely.", "A separate calculation of its harmonic spectrum, by frozen waves, found no imaginary mode at its own wavevectors.", "The remaining notes are on the crystal's structure and ground state.", "In rougher runs, whose k-points may differ, another magnetic order lies only 1.9 meV per Mn above the one that is given, and has a gap in r²SCAN+U that is about 0.3 eV narrower."]}, "run_times": {"this_property": ["Drawing of randomly displaced supercells: 2 s on 4 vCPUs (AMD EPYC).", "r²SCAN+U single point, 54 runs (spin-polarised): from 10 s (112 atoms, 1 k-point) to 76 s (140 atoms, 6 k-points) on 16 vCPUs (AMD EPYC), summing to 25 min.", "PBEsol+U single point (28 atoms, 24 k-points, spin-polarised): 20 s on 4 vCPUs (AMD EPYC).", "PBEsol+U single point (28 atoms, 120 k-points, spin-polarised): 19 s on 16 vCPUs (AMD EPYC).", "PBEsol+U relaxation (28 atoms, 24 k-points, spin-polarised, 5 steps): 17 s on 16 vCPUs (AMD EPYC).", "PBEsol+U single point with band energies, 2 runs (28 atoms, 120 k-points, spin-polarised): 25 s (bands at 19 k-points) and 41 s (bands at 89 k-points) on 16 vCPUs (AMD EPYC).", "PBEsol+U DFPT permittivity and Born charges with their ground state (28 atoms, 24 k-points, further k-points of its own for the field's response, spin-polarised): 61 s on 16 vCPUs (AMD EPYC).", "phono3py and FourPhonon, phonon Boltzmann transport with three-phonon scattering and randomly sampled four-phonon processes, after a fit of force constants to given forces (28 atoms, 189 three-phonon q-points): 5.4 min on 16 vCPUs (AMD EPYC).", "Together these used 9.0 vCPU-hours."]}}